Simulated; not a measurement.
{"material": "BePd on Ge(110)", "family": "metallic compounds on silicon and germanium", "design": {"semiconductor": "Ge", "face": "(110)", "contact": "BePd"}, "name": "BePd on Ge(110)", "semiconductor": "Ge", "semiconductor_face": "(110)", "contact": "BePd", "contact_structure": "relaxed from COD 9008808", "contact_space_group": "Pm-3m", "spin": "none, so any magnetic order is left out", "terminating_element": null, "segregated_element": null, "method": "Periodic cells of alternating semiconductor and contact, each with two interfaces and its own orientation of the contact, which takes the strain. The learned potential PET-MAD chose each cell's endings and arrangement. Our DFT code then relaxed all but the semiconductor's middle in r²SCAN (PAW, 480 eV). A barrier joins r²SCAN's Fermi level to the bulk's HSE06 band edges through the electrostatic potential in that middle, with spin–orbit coupling in the valence edge. It and the interface energy are means of the cell's two interfaces. The interface energy is against the bulk semiconductor and the strained contact, whose strain energy is the learned potential's, at the chemical potentials given, which are in the middle of any range that is left free, and against the pure element for any added atoms. That with no reservoir has each cell at the potentials that favour it least, of those that the two crystals allow. A relaxation has settled once its forces are under 0.12 eV/Å and the next step promises under 0.03 eV, or once they are under 0.35 eV/Å and two steps have gained under 0.03 eV.", "check_against_measurements": {"summary": "This method failed its comparison with measurements on such contacts. Against published barriers of 12 compound contacts on Si and Ge, half of them sputtered nitrides and most with one reading, it was 0.30 eV off (root mean square). The difference between two contacts was 0.36 eV off, which is worse than the 0.26 eV of predicting none, and had the right sign in only 7 of 18 pairs that differ by 0.2 eV or more. Three of the nitrides, including the worst miss, had an amorphous layer at the interface, which the calculation lacks, but it fails without them too. SiGe and interface energies are unchecked. So these values are this method's, and aren't known to be a real contact's.", "properties": {}}, "known_limit": "In the comparison with measurements, six of the seven contacts on Ge whose electron barriers were calculated under 0.35 eV measure 0.49 to 0.60 eV. So a low calculated electron barrier on Ge, or a high one for holes, is probably not a real contact's.", "notes": ["every interface is clean and at 0 K; the search lets the outer 3 to 4 Å of each crystal mix, which for a reactive metal can take up most or all of the contact, as that may be only 11 Å thick", "the search is short and can miss the lowest arrangement, and the barriers have no image lowering or band bending", "the k-mesh is shifted to leave out the zone's centre, so states at a band's very edge aren't sampled; a negative barrier means that the Fermi level lies in the band, and its size is rough", "VASP supplied the band edges' small steps from the k-mesh to the true extrema, and the spin–orbit shift"], "caution": "Some of these results are doubtful; see the notes after them.", "electron_barrier_eV": 0.57, "hole_barrier_eV": 0.09, "hse06_band_gap_eV": 0.65, "interface_energy_J_per_m2": 0.78, "interface_energy_with_no_reservoir_J_per_m2": 1.39, "values_are": "means over the cells", "cells_without_a_result": 0, "barrier_standard_error_eV": 0.07, "barrier_standard_error_is": "from the 0.14 eV by which such a contact's cells usually scatter", "chemical_potentials_against_the_elements_eV": {"Ge": 0.0, "Be": -0.58, "Pd": -0.58}, "cells": [{"contact_face": "(100)", "contact_strains_percent": [0.9, -4.9], "area_angstrom2": 91.1, "formula": "Be48Ge104Pd60", "electron_barrier_eV": 0.58, "hole_barrier_eV": 0.07, "interface_energy_J_per_m2": 0.65, "k_mesh": [4, 2, 1], "largest_force_eV_per_angstrom": 0.03, "relaxation_settled": true, "thickest_mixed_layer_angstrom": 0.0, "contact_atoms": 108, "contact_atoms_over_3.6_angstrom_from_the_semiconductors": 84, "structure_from_the_learned_potential": {"lattice_angstrom": [[8.027, 0.0, 0.0], [0.0, 11.351, 0.0], [-0.005, -0.005, 39.938]], "species": ["Pd", "Pd", "Pd", "Pd", "Pd", "Pd", "Pd", "Pd", "Pd", "Pd", "Pd", "Pd", "Be", "Be", "Be", "Be", "Be", "Be", "Be", "Be", "Be", "Be", "Be", "Be", "Pd", "Pd", "Pd", "Pd", "Pd", "Pd", "Pd", "Pd", "Pd", "Pd", "Pd", "Pd", "Ge", "Ge", "Ge", "Ge", "Ge", "Ge", "Ge", "Ge", "Ge", "Ge", "Ge", "Ge", "Ge", "Ge", "Ge", "Ge", "Ge", "Ge", "Ge", "Ge", "Ge", "Ge", "Ge", "Ge", "Ge", "Ge", "Ge", "Ge", "Ge", "Ge", "Ge", "Ge", "Ge", "Ge", "Ge", "Ge", "Ge", "Ge", "Ge", "Ge", "Ge", "Ge", "Ge", "Ge", "Ge", "Ge", "Ge", "Ge", "Ge", "Ge", "Ge", "Ge", "Ge", "Ge", "Ge", "Ge", "Ge", "Ge", "Ge", "Ge", "Ge", "Ge", "Ge", "Ge", "Ge", "Ge", "Ge", "Ge", "Ge", "Ge", "Ge", "Ge", "Ge", "Ge", "Ge", "Ge", "Ge", "Ge", "Ge", "Ge", "Ge", "Ge", "Ge", "Ge", "Ge", "Ge", "Ge", "Ge", "Ge", "Ge", "Ge", "Ge", "Ge", "Ge", "Ge", "Ge", "Ge", "Ge", "Ge", "Ge", "Ge", "Ge", "Ge", "Ge", "Pd", "Pd", "Pd", "Pd", "Pd", "Pd", "Pd", "Pd", "Pd", "Pd", "Pd", "Pd", "Be", "Be", "Be", "Be", "Be", "Be", "Be", "Be", "Be", "Be", "Be", "Be", "Pd", "Pd", "Pd", "Pd", "Pd", "Pd", "Pd", "Pd", "Pd", "Pd", "Pd", "Pd", "Be", "Be", "Be", "Be", "Be", "Be", "Be", "Be", "Be", "Be", "Be", "Be", "Pd", "Pd", "Pd", "Pd", "Pd", "Pd", "Pd", "Pd", "Pd", "Pd", "Pd", "Pd", "Be", "Be", "Be", "Be", "Be", "Be", "Be", "Be", "Be", "Be", "Be", "Be"], "cartesian_positions_angstrom": [[3.027, 7.33, -17.095], [7.04, 7.33, -17.095], [0.994, 1.654, -17.094], [5.007, 1.654, -17.094], [1.02, 5.447, -17.093], [5.034, 5.447, -17.093], [3.0, 11.123, -17.092], [7.014, 11.123, -17.092], [1.007, 9.227, -17.089], [3.014, 3.551, -17.089], [5.02, 9.227, -17.089], [7.027, 3.551, -17.089], [3.012, 9.228, -15.602], [5.02, 3.552, -15.602], [1.006, 3.552, -15.602], [7.026, 9.228, -15.602], [5.029, 7.32, -15.594], [1.015, 7.32, -15.594], [7.035, 5.459, -15.593], [3.022, 5.459, -15.593], [3.003, 1.644, -15.593], [7.016, 1.644, -15.593], [0.996, 11.135, -15.592], [5.01, 11.135, -15.592], [1.006, 9.227, -14.276], [3.012, 3.552, -14.277], [5.019, 9.226, -14.276], [7.026, 3.552, -14.277], [2.962, 7.338, -14.203], [6.976, 7.338, -14.203], [5.068, 1.664, -14.201], [1.055, 1.664, -14.201], [0.955, 5.441, -14.2], [4.968, 5.441, -14.2], [3.061, 11.115, -14.199], [7.074, 11.115, -14.199], [2.053, 8.456, -12.082], [6.066, 8.456, -12.082], [5.974, 2.787, -12.082], [1.961, 2.787, -12.082], [3.97, 9.988, -12.084], [7.983, 9.988, -12.083], [4.059, 4.32, -12.082], [0.046, 4.32, -12.082], [2.092, 1.41, -10.051], [6.106, 1.41, -10.052], [5.938, 7.086, -10.047], [1.925, 7.085, -10.048], [4.099, 11.359, -10.049], [0.086, 11.359, -10.05], [7.945, 5.684, -10.045], [3.932, 5.684, -10.045], [2.014, 2.832, -8.041], [6.018, 8.509, -8.04], [2.004, 8.509, -8.04], [6.027, 2.831, -8.041], [8.034, 9.938, -8.04], [8.026, 4.259, -8.039], [4.02, 9.937, -8.04], [4.012, 4.26, -8.039], [6.02, 7.095, -6.02], [6.02, 1.419, -6.02], [2.007, 7.095, -6.02], [2.007, 1.419, -6.02], [0.0, 0.0, -6.02], [0.0, 5.676, -6.02], [4.013, 0.0, -6.02], [4.013, 5.676, -6.02], [0.0, 9.932, -4.013], [0.0, 4.257, -4.013], [4.013, 9.932, -4.013], [4.013, 4.257, -4.013], [2.007, 2.838, -4.013], [2.007, 8.514, -4.013], [6.02, 2.838, -4.013], [6.02, 8.514, -4.013], [2.007, 1.419, -2.007], [2.007, 7.095, -2.007], [6.02, 1.419, -2.007], [6.02, 7.095, -2.007], [4.013, 5.676, -2.007], [4.013, 0.0, -2.007], [0.0, 5.676, -2.007], [0.0, 0.0, -2.007], [4.013, 4.257, 0.0], [4.013, 9.932, 0.0], [0.0, 4.257, 0.0], [0.0, 9.932, 0.0], [6.02, 8.514, 0.0], [6.02, 2.838, 0.0], [2.007, 8.514, 0.0], [2.007, 2.838, 0.0], [6.02, 7.095, 2.007], [6.02, 1.419, 2.007], [2.007, 7.095, 2.007], [2.007, 1.419, 2.007], [0.0, 0.0, 2.007], [0.0, 5.676, 2.007], [4.013, 0.0, 2.007], [4.013, 5.676, 2.007], [0.0, 9.932, 4.013], [0.0, 4.257, 4.013], [4.013, 9.932, 4.013], [4.013, 4.257, 4.013], [2.007, 2.838, 4.013], [2.007, 8.514, 4.013], [6.02, 2.838, 4.013], [6.02, 8.514, 4.013], [2.007, 1.419, 6.02], [2.007, 7.095, 6.02], [6.02, 1.419, 6.02], [6.02, 7.095, 6.02], [4.013, 5.676, 6.02], [4.013, 0.0, 6.02], [0.0, 5.676, 6.02], [0.0, 0.0, 6.02], [4.007, 4.259, 8.038], [8.02, 4.259, 8.038], [8.03, 9.937, 8.039], [4.016, 9.936, 8.039], [2.0, 8.507, 8.04], [6.014, 8.508, 8.04], [6.022, 2.831, 8.041], [2.009, 2.831, 8.041], [7.939, 5.68, 10.046], [3.925, 5.68, 10.046], [4.097, 11.356, 10.049], [0.084, 11.356, 10.049], [5.932, 7.082, 10.048], [1.919, 7.082, 10.048], [2.09, 1.405, 10.049], [6.104, 1.406, 10.05], [4.053, 4.307, 12.078], [3.967, 9.98, 12.08], [0.039, 4.308, 12.078], [7.98, 9.98, 12.08], [1.957, 2.78, 12.08], [5.97, 2.78, 12.08], [2.049, 8.451, 12.082], [6.062, 8.451, 12.082], [3.056, 11.11, 14.197], [7.069, 11.11, 14.197], [4.966, 5.435, 14.198], [0.953, 5.435, 14.198], [5.063, 1.657, 14.2], [1.049, 1.657, 14.2], [6.972, 7.331, 14.203], [2.959, 7.331, 14.203], [1.0, 9.22, 14.273], [5.013, 9.22, 14.273], [3.009, 3.545, 14.273], [7.022, 3.545, 14.273], [0.991, 11.13, 15.587], [5.022, 7.314, 15.588], [3.02, 5.453, 15.588], [5.004, 11.13, 15.587], [7.011, 1.639, 15.588], [2.998, 1.639, 15.588], [1.009, 7.314, 15.588], [7.033, 5.454, 15.588], [5.014, 3.548, 15.596], [1.001, 3.548, 15.596], [7.021, 9.224, 15.596], [3.007, 9.224, 15.596], [1.002, 9.222, 17.085], [7.022, 3.546, 17.086], [5.016, 9.222, 17.085], [3.009, 3.546, 17.085], [5.03, 5.443, 17.09], [2.996, 11.118, 17.089], [1.016, 5.442, 17.09], [7.036, 7.326, 17.09], [7.009, 11.118, 17.089], [0.989, 1.65, 17.09], [5.002, 1.65, 17.09], [3.023, 7.325, 17.091], [7.014, 1.656, 18.518], [3.001, 1.656, 18.518], [1.002, 3.547, 18.518], [7.03, 5.437, 18.517], [5.016, 3.547, 18.518], [3.017, 5.437, 18.517], [1.009, 7.332, 18.517], [7.022, 9.223, 18.518], [5.022, 7.332, 18.518], [3.009, 9.223, 18.518], [0.995, 11.113, 18.517], [5.008, 11.113, 18.517], [7.022, 3.546, 19.966], [3.008, 3.546, 19.966], [1.003, 5.439, 19.967], [7.023, 7.329, 19.966], [5.017, 5.439, 19.967], [3.01, 7.329, 19.966], [1.002, 9.222, 19.966], [7.02, 11.115, 19.967], [5.015, 9.222, 19.966], [3.007, 11.115, 19.967], [1.0, 1.654, 19.967], [5.013, 1.654, 19.967], [7.015, 1.656, 21.414], [3.002, 1.656, 21.414], [1.002, 3.547, 21.413], [7.03, 5.437, 21.414], [5.016, 3.546, 21.413], [3.017, 5.437, 21.414], [1.01, 7.332, 21.413], [7.022, 9.223, 21.413], [5.023, 7.332, 21.413], [3.009, 9.223, 21.413], [0.995, 11.112, 21.414], [5.009, 11.112, 21.414]]}, "structure_relaxed_in_r2scan": {"lattice_angstrom": [[8.027, 0.0, 0.0], [0.0, 11.351, 0.0], [-0.006, -0.004, 39.909]], "species": ["Pd", "Pd", "Pd", "Pd", "Pd", "Pd", "Pd", "Pd", "Pd", "Pd", "Pd", "Pd", "Be", "Be", "Be", "Be", "Be", "Be", "Be", "Be", "Be", "Be", "Be", "Be", "Pd", "Pd", "Pd", "Pd", "Pd", "Pd", "Pd", "Pd", "Pd", "Pd", "Pd", "Pd", "Ge", "Ge", "Ge", "Ge", "Ge", "Ge", "Ge", "Ge", "Ge", "Ge", "Ge", "Ge", "Ge", "Ge", "Ge", "Ge", "Ge", "Ge", "Ge", "Ge", "Ge", "Ge", "Ge", "Ge", "Ge", "Ge", "Ge", "Ge", "Ge", "Ge", "Ge", "Ge", "Ge", "Ge", "Ge", "Ge", "Ge", "Ge", "Ge", "Ge", "Ge", "Ge", "Ge", "Ge", "Ge", "Ge", "Ge", "Ge", "Ge", "Ge", "Ge", "Ge", "Ge", "Ge", "Ge", "Ge", "Ge", "Ge", "Ge", "Ge", "Ge", "Ge", "Ge", "Ge", "Ge", "Ge", "Ge", "Ge", "Ge", "Ge", "Ge", "Ge", "Ge", "Ge", "Ge", "Ge", "Ge", "Ge", "Ge", "Ge", "Ge", "Ge", "Ge", "Ge", "Ge", "Ge", "Ge", "Ge", "Ge", "Ge", "Ge", "Ge", "Ge", "Ge", "Ge", "Ge", "Ge", "Ge", "Ge", "Ge", "Ge", "Ge", "Ge", "Ge", "Pd", "Pd", "Pd", "Pd", "Pd", "Pd", "Pd", "Pd", "Pd", "Pd", "Pd", "Pd", "Be", "Be", "Be", "Be", "Be", "Be", "Be", "Be", "Be", "Be", "Be", "Be", "Pd", "Pd", "Pd", "Pd", "Pd", "Pd", "Pd", "Pd", "Pd", "Pd", "Pd", "Pd", "Be", "Be", "Be", "Be", "Be", "Be", "Be", "Be", "Be", "Be", "Be", "Be", "Pd", "Pd", "Pd", "Pd", "Pd", "Pd", "Pd", "Pd", "Pd", "Pd", "Pd", "Pd", "Be", "Be", "Be", "Be", "Be", "Be", "Be", "Be", "Be", "Be", "Be", "Be"], "cartesian_positions_angstrom": [[3.03, 7.329, -17.086], [7.043, 7.329, -17.086], [0.989, 1.653, -17.085], [5.003, 1.653, -17.086], [1.023, 5.447, -17.085], [5.036, 5.447, -17.085], [2.996, 11.123, -17.085], [7.009, 11.123, -17.085], [1.006, 9.226, -17.084], [3.013, 3.55, -17.084], [5.02, 9.226, -17.084], [7.026, 3.55, -17.084], [3.013, 9.226, -15.579], [5.02, 3.55, -15.579], [1.006, 3.55, -15.579], [7.026, 9.226, -15.579], [5.03, 7.326, -15.58], [1.016, 7.326, -15.58], [7.036, 5.45, -15.58], [3.023, 5.45, -15.58], [3.002, 1.65, -15.58], [7.016, 1.65, -15.58], [0.996, 11.125, -15.58], [5.009, 11.125, -15.58], [1.006, 9.226, -14.269], [3.013, 3.55, -14.269], [5.019, 9.226, -14.269], [7.026, 3.55, -14.269], [2.954, 7.336, -14.209], [6.967, 7.336, -14.209], [5.078, 1.661, -14.209], [1.065, 1.66, -14.208], [0.947, 5.44, -14.208], [4.96, 5.44, -14.208], [3.071, 11.115, -14.208], [7.084, 11.115, -14.208], [2.054, 8.459, -12.071], [6.067, 8.46, -12.071], [5.974, 2.786, -12.071], [1.961, 2.787, -12.071], [3.967, 9.985, -12.071], [7.98, 9.985, -12.071], [4.062, 4.312, -12.071], [0.048, 4.312, -12.071], [2.089, 1.415, -10.043], [6.103, 1.415, -10.043], [5.938, 7.091, -10.041], [1.925, 7.091, -10.041], [4.096, 11.356, -10.043], [0.082, 11.356, -10.043], [7.945, 5.681, -10.042], [3.932, 5.681, -10.042], [2.01, 2.839, -8.034], [6.016, 8.515, -8.033], [2.003, 8.515, -8.033], [6.024, 2.839, -8.034], [8.03, 9.933, -8.034], [8.023, 4.256, -8.034], [4.017, 9.933, -8.034], [4.01, 4.256, -8.034], [6.02, 7.095, -6.02], [6.02, 1.419, -6.02], [2.007, 7.095, -6.02], [2.007, 1.419, -6.02], [0.0, 0.0, -6.02], [0.0, 5.676, -6.02], [4.013, 0.0, -6.02], [4.013, 5.676, -6.02], [0.0, 9.932, -4.013], [0.0, 4.257, -4.013], [4.013, 9.932, -4.013], [4.013, 4.257, -4.013], [2.007, 2.838, -4.013], [2.007, 8.514, -4.013], [6.02, 2.838, -4.013], [6.02, 8.514, -4.013], [2.007, 1.419, -2.007], [2.007, 7.095, -2.007], [6.02, 1.419, -2.007], [6.02, 7.095, -2.007], [4.013, 5.676, -2.007], [4.013, 0.0, -2.007], [0.0, 5.676, -2.007], [0.0, 0.0, -2.007], [4.013, 4.257, 0.0], [4.013, 9.932, 0.0], [0.0, 4.257, 0.0], [0.0, 9.932, 0.0], [6.02, 8.514, 0.0], [6.02, 2.838, 0.0], [2.007, 8.514, 0.0], [2.007, 2.838, 0.0], [6.02, 7.095, 2.007], [6.02, 1.419, 2.007], [2.007, 7.095, 2.007], [2.007, 1.419, 2.007], [0.0, 0.0, 2.007], [0.0, 5.676, 2.007], [4.013, 0.0, 2.007], [4.013, 5.676, 2.007], [0.0, 9.932, 4.013], [0.0, 4.257, 4.013], [4.013, 9.932, 4.013], [4.013, 4.257, 4.013], [2.007, 2.838, 4.013], [2.007, 8.514, 4.013], [6.02, 2.838, 4.013], [6.02, 8.514, 4.013], [2.007, 1.419, 6.02], [2.007, 7.095, 6.02], [6.02, 1.419, 6.02], [6.02, 7.095, 6.02], [4.013, 5.676, 6.02], [4.013, 0.0, 6.02], [0.0, 5.676, 6.02], [0.0, 0.0, 6.02], [4.008, 4.255, 8.034], [8.022, 4.255, 8.034], [8.029, 9.931, 8.033], [4.016, 9.931, 8.033], [2.002, 8.514, 8.034], [6.015, 8.514, 8.034], [6.022, 2.838, 8.034], [2.009, 2.838, 8.034], [7.941, 5.679, 10.041], [3.928, 5.68, 10.041], [4.094, 11.354, 10.042], [0.08, 11.354, 10.042], [5.935, 7.089, 10.041], [1.921, 7.089, 10.041], [2.087, 1.413, 10.042], [6.1, 1.413, 10.042], [4.056, 4.307, 12.069], [3.964, 9.982, 12.069], [0.042, 4.307, 12.069], [7.977, 9.982, 12.069], [1.956, 2.784, 12.07], [5.969, 2.784, 12.07], [2.05, 8.458, 12.07], [6.063, 8.458, 12.07], [3.065, 11.111, 14.206], [7.078, 11.111, 14.206], [4.955, 5.436, 14.206], [0.942, 5.436, 14.206], [5.072, 1.657, 14.207], [1.058, 1.657, 14.207], [6.961, 7.332, 14.208], [2.948, 7.332, 14.208], [1.0, 9.222, 14.268], [5.013, 9.222, 14.268], [3.007, 3.546, 14.268], [7.02, 3.546, 14.268], [0.989, 11.122, 15.578], [5.023, 7.322, 15.578], [3.018, 5.446, 15.578], [5.002, 11.122, 15.578], [7.01, 1.646, 15.578], [2.996, 1.646, 15.578], [1.01, 7.322, 15.578], [7.031, 5.446, 15.578], [5.013, 3.547, 15.577], [1.0, 3.547, 15.577], [7.02, 9.222, 15.577], [3.007, 9.222, 15.577], [1.0, 9.222, 17.083], [7.02, 3.546, 17.084], [5.013, 9.222, 17.084], [3.007, 3.546, 17.084], [5.03, 5.443, 17.085], [2.99, 11.119, 17.085], [1.017, 5.443, 17.085], [7.037, 7.325, 17.085], [7.003, 11.119, 17.085], [0.983, 1.65, 17.085], [4.996, 1.65, 17.085], [3.024, 7.325, 17.085], [7.005, 1.654, 18.501], [2.992, 1.654, 18.501], [1.0, 3.546, 18.493], [7.035, 5.439, 18.501], [5.013, 3.546, 18.493], [3.022, 5.439, 18.501], [1.014, 7.33, 18.501], [7.02, 9.222, 18.493], [5.028, 7.33, 18.501], [3.007, 9.222, 18.493], [0.985, 11.114, 18.501], [4.999, 11.114, 18.501], [7.02, 3.546, 19.955], [3.007, 3.546, 19.955], [1.008, 5.435, 19.955], [7.028, 7.333, 19.955], [5.021, 5.435, 19.955], [3.015, 7.333, 19.955], [1.0, 9.222, 19.955], [7.012, 11.111, 19.955], [5.014, 9.222, 19.955], [2.999, 11.111, 19.955], [0.992, 1.658, 19.955], [5.006, 1.658, 19.955], [7.005, 1.654, 21.409], [2.992, 1.654, 21.409], [1.0, 3.546, 21.417], [7.035, 5.439, 21.409], [5.014, 3.546, 21.417], [3.022, 5.439, 21.409], [1.015, 7.33, 21.409], [7.02, 9.222, 21.417], [5.028, 7.33, 21.409], [3.007, 9.222, 21.417], [0.986, 11.114, 21.409], [4.999, 11.114, 21.409]]}}, {"contact_face": "(110)", "contact_strains_percent": [0.9, 0.9], "area_angstrom2": 45.6, "formula": "Be22Ge53Pd28", "electron_barrier_eV": 0.59, "hole_barrier_eV": 0.06, "interface_energy_J_per_m2": 0.83, "k_mesh": [4, 4, 1], "largest_force_eV_per_angstrom": 0.036, "relaxation_settled": true, "thickest_mixed_layer_angstrom": 0.0, "contact_atoms": 50, "contact_atoms_over_3.6_angstrom_from_the_semiconductors": 30, "structure_from_the_learned_potential": {"lattice_angstrom": [[4.013, 5.676, 0.0], [-4.013, 5.676, 0.0], [0.032, -3.118, 39.733]], "species": ["Pd", "Be", "Be", "Pd", "Pd", "Pd", "Be", "Be", "Be", "Pd", "Pd", "Pd", "Pd", "Ge", "Ge", "Ge", "Ge", "Ge", "Ge", "Ge", "Ge", "Ge", "Ge", "Ge", "Ge", "Ge", "Ge", "Ge", "Ge", "Ge", "Ge", "Ge", "Ge", "Ge", "Ge", "Ge", "Ge", "Ge", "Ge", "Ge", "Ge", "Ge", "Ge", "Ge", "Ge", "Ge", "Ge", "Ge", "Ge", "Ge", "Ge", "Ge", "Ge", "Ge", "Ge", "Ge", "Ge", "Ge", "Ge", "Ge", "Ge", "Ge", "Ge", "Ge", "Ge", "Ge", "Pd", "Pd", "Be", "Pd", "Pd", "Pd", "Be", "Be", "Be", "Be", "Pd", "Pd", "Pd", "Pd", "Be", "Pd", "Be", "Pd", "Be", "Pd", "Be", "Pd", "Be", "Pd", "Be", "Pd", "Be", "Pd", "Be", "Pd", "Be", "Pd", "Be", "Pd", "Be", "Pd", "Be"], "cartesian_positions_angstrom": [[2.011, 5.92, -15.784], [0.009, 7.347, -15.749], [-0.004, 1.67, -15.75], [2.011, 3.077, -15.742], [-2.002, 3.079, -15.683], [-2.001, 5.919, -15.685], [-0.001, 4.499, -15.644], [0.008, 10.175, -15.643], [2.013, 4.542, -13.887], [0.06, 5.969, -13.761], [-0.049, 0.293, -13.762], [0.027, 3.044, -13.708], [-0.019, 8.718, -13.707], [-2.001, 7.239, -12.876], [2.012, 7.49, -12.74], [0.744, 4.45, -11.834], [-0.735, 10.123, -11.832], [-2.004, 7.064, -10.266], [2.009, 7.18, -10.134], [-0.022, 11.401, -9.898], [0.027, 5.724, -9.9], [-2.004, 8.451, -8.123], [2.009, 8.531, -8.053], [-0.016, 9.906, -7.984], [0.022, 4.229, -7.984], [-2.007, 7.095, -6.02], [2.007, 7.095, -6.02], [-4.013, 5.676, -6.02], [0.0, 5.676, -6.02], [0.0, 9.932, -4.013], [0.0, 4.257, -4.013], [-2.007, 8.514, -4.013], [-2.007, 2.838, -4.013], [-2.007, 7.095, -2.007], [2.007, 7.095, -2.007], [-4.013, 5.676, -2.007], [0.0, 5.676, -2.007], [0.0, 9.932, 0.0], [0.0, 4.257, 0.0], [-2.007, 8.514, 0.0], [-2.007, 2.838, 0.0], [-2.007, 7.095, 2.007], [2.007, 7.095, 2.007], [-4.013, 5.676, 2.007], [0.0, 5.676, 2.007], [0.0, 9.932, 4.013], [0.0, 4.257, 4.013], [-2.007, 8.514, 4.013], [-2.007, 2.838, 4.013], [-2.007, 7.095, 6.02], [2.007, 7.095, 6.02], [-4.013, 5.676, 6.02], [0.0, 5.676, 6.02], [0.002, 9.928, 8.028], [-0.006, 4.254, 8.028], [2.004, 2.838, 8.02], [2.006, 8.491, 8.07], [-0.003, 5.687, 10.027], [-0.001, 11.357, 10.03], [-2.011, 7.094, 10.02], [2.006, 7.106, 10.134], [2.003, 2.916, 11.98], [-0.034, 4.378, 12.105], [0.027, 10.047, 12.109], [2.01, 8.474, 12.223], [-1.98, 6.908, 13.898], [-0.07, 2.752, 14.14], [0.123, 8.428, 14.153], [2.031, 7.01, 14.214], [0.109, 5.593, 14.226], [-0.059, 11.266, 14.227], [-1.98, 8.49, 16.074], [0.034, 4.199, 16.108], [0.016, 9.877, 16.112], [-0.009, 1.412, 16.139], [0.064, 7.085, 16.143], [-1.975, 2.83, 16.183], [-1.98, 5.646, 16.181], [2.033, 5.643, 16.212], [0.036, 11.32, 18.131], [-1.977, 4.232, 18.121], [0.047, 2.812, 18.116], [-1.977, 7.08, 18.067], [0.023, 5.644, 18.131], [2.037, 4.208, 18.108], [0.015, 8.488, 18.115], [2.036, 7.073, 18.094], [2.039, 5.652, 20.089], [0.032, 9.903, 20.093], [2.04, 8.478, 20.082], [0.034, 1.388, 20.076], [-1.974, 5.645, 20.097], [0.032, 4.227, 20.093], [-1.973, 8.482, 20.092], [0.029, 7.064, 20.076], [0.035, 5.649, 22.056], [2.041, 4.271, 22.066], [0.044, 8.477, 22.048], [2.041, 7.059, 22.13], [0.034, 11.325, 22.056], [-1.972, 4.184, 22.076], [0.026, 2.801, 22.048], [-1.973, 7.055, 22.074]]}, "structure_relaxed_in_r2scan": {"lattice_angstrom": [[4.013, 5.676, 0.0], [-4.013, 5.676, 0.0], [0.029, -3.125, 39.672]], "species": ["Pd", "Be", "Be", "Pd", "Pd", "Pd", "Be", "Be", "Be", "Pd", "Pd", "Pd", "Pd", "Ge", "Ge", "Ge", "Ge", "Ge", "Ge", "Ge", "Ge", "Ge", "Ge", "Ge", "Ge", "Ge", "Ge", "Ge", "Ge", "Ge", "Ge", "Ge", "Ge", "Ge", "Ge", "Ge", "Ge", "Ge", "Ge", "Ge", "Ge", "Ge", "Ge", "Ge", "Ge", "Ge", "Ge", "Ge", "Ge", "Ge", "Ge", "Ge", "Ge", "Ge", "Ge", "Ge", "Ge", "Ge", "Ge", "Ge", "Ge", "Ge", "Ge", "Ge", "Ge", "Ge", "Pd", "Pd", "Be", "Pd", "Pd", "Pd", "Be", "Be", "Be", "Be", "Pd", "Pd", "Pd", "Pd", "Be", "Pd", "Be", "Pd", "Be", "Pd", "Be", "Pd", "Be", "Pd", "Be", "Pd", "Be", "Pd", "Be", "Pd", "Be", "Pd", "Be", "Pd", "Be", "Pd", "Be"], "cartesian_positions_angstrom": [[2.006, 5.92, -15.777], [0.001, 7.34, -15.73], [-0.002, 1.665, -15.73], [2.006, 3.088, -15.736], [-2.007, 3.073, -15.654], [-2.007, 5.936, -15.66], [-0.018, 4.514, -15.635], [0.018, 10.189, -15.635], [2.007, 4.543, -13.857], [0.081, 5.999, -13.756], [-0.081, 0.324, -13.756], [0.041, 3.056, -13.722], [-0.041, 8.731, -13.722], [-2.006, 7.272, -12.845], [2.007, 7.496, -12.73], [0.751, 4.466, -11.824], [-0.749, 10.143, -11.824], [-2.006, 7.071, -10.258], [2.007, 7.165, -10.13], [-0.019, 11.397, -9.88], [0.02, 5.72, -9.881], [-2.006, 8.45, -8.106], [2.007, 8.528, -8.051], [-0.018, 9.899, -7.97], [0.02, 4.223, -7.97], [-2.007, 7.095, -6.02], [2.007, 7.095, -6.02], [-4.013, 5.676, -6.02], [0.0, 5.676, -6.02], [0.0, 9.932, -4.013], [0.0, 4.257, -4.013], [-2.007, 8.514, -4.013], [-2.007, 2.838, -4.013], [-2.007, 7.095, -2.007], [2.007, 7.095, -2.007], [-4.013, 5.676, -2.007], [0.0, 5.676, -2.007], [0.0, 9.932, 0.0], [0.0, 4.257, 0.0], [-2.007, 8.514, 0.0], [-2.007, 2.838, 0.0], [-2.007, 7.095, 2.007], [2.007, 7.095, 2.007], [-4.013, 5.676, 2.007], [0.0, 5.676, 2.007], [0.0, 9.932, 4.013], [0.0, 4.257, 4.013], [-2.007, 8.514, 4.013], [-2.007, 2.838, 4.013], [-2.007, 7.095, 6.02], [2.007, 7.095, 6.02], [-4.013, 5.676, 6.02], [0.0, 5.676, 6.02], [0.002, 9.931, 8.031], [-0.006, 4.256, 8.032], [2.005, 2.847, 8.004], [2.005, 8.494, 8.069], [-0.006, 5.7, 10.016], [0.0, 11.37, 10.018], [-2.012, 7.102, 9.987], [2.006, 7.106, 10.121], [1.999, 2.951, 11.927], [-0.037, 4.411, 12.116], [0.021, 10.082, 12.121], [2.004, 8.499, 12.207], [-1.985, 6.951, 13.829], [-0.103, 2.762, 14.157], [0.146, 8.436, 14.167], [2.029, 6.974, 14.191], [0.062, 5.619, 14.246], [-0.021, 11.295, 14.248], [-1.982, 8.476, 16.07], [0.033, 4.19, 16.092], [0.016, 9.866, 16.095], [-0.01, 1.416, 16.153], [0.06, 7.09, 16.154], [-1.979, 2.813, 16.184], [-1.983, 5.639, 16.187], [2.029, 5.614, 16.182], [0.026, 11.316, 18.118], [-1.98, 4.229, 18.083], [0.049, 2.807, 18.109], [-1.981, 7.076, 18.057], [0.025, 5.641, 18.118], [2.033, 4.201, 18.093], [0.006, 8.482, 18.108], [2.033, 7.059, 18.06], [2.034, 5.654, 20.062], [0.028, 9.899, 20.072], [2.035, 8.475, 20.046], [0.04, 1.381, 20.057], [-1.98, 5.635, 20.074], [0.027, 4.224, 20.072], [-1.977, 8.483, 20.072], [0.015, 7.057, 20.057], [0.036, 5.64, 22.024], [2.035, 4.263, 22.027], [0.042, 8.47, 22.012], [2.035, 7.065, 22.118], [0.02, 11.316, 22.024], [-1.978, 4.173, 22.044], [0.016, 2.794, 22.011], [-1.978, 7.052, 22.022]]}}, {"contact_face": "(100)", "contact_strains_percent": [0.9, -4.9], "area_angstrom2": 45.6, "formula": "Be24Ge51Pd32", "electron_barrier_eV": 0.52, "hole_barrier_eV": 0.13, "interface_energy_J_per_m2": 0.64, "k_mesh": [6, 4, 1], "largest_force_eV_per_angstrom": 0.08, "relaxation_settled": true, "thickest_mixed_layer_angstrom": 0.5, "contact_atoms": 56, "contact_atoms_over_3.6_angstrom_from_the_semiconductors": 37, "structure_from_the_learned_potential": {"lattice_angstrom": [[0.0, 5.676, 0.0], [-8.027, 0.0, 0.0], [2.472, 1.177, 39.83]], "species": ["Pd", "Pd", "Pd", "Pd", "Pd", "Pd", "Be", "Be", "Be", "Be", "Be", "Be", "Pd", "Pd", "Pd", "Pd", "Pd", "Pd", "Ge", "Ge", "Ge", "Ge", "Ge", "Ge", "Ge", "Ge", "Ge", "Ge", "Ge", "Ge", "Ge", "Ge", "Ge", "Ge", "Ge", "Ge", "Ge", "Ge", "Ge", "Ge", "Ge", "Ge", "Ge", "Ge", "Ge", "Ge", "Ge", "Ge", "Ge", "Ge", "Ge", "Ge", "Ge", "Ge", "Ge", "Ge", "Ge", "Ge", "Ge", "Ge", "Ge", "Ge", "Ge", "Ge", "Ge", "Ge", "Pd", "Pd", "Ge", "Ge", "Ge", "Pd", "Pd", "Pd", "Pd", "Pd", "Pd", "Be", "Be", "Be", "Be", "Be", "Be", "Pd", "Pd", "Pd", "Pd", "Pd", "Pd", "Be", "Be", "Be", "Be", "Be", "Be", "Pd", "Pd", "Pd", "Pd", "Pd", "Pd", "Be", "Be", "Be", "Be", "Be", "Be"], "cartesian_positions_angstrom": [[-1.729, 2.107, -17.146], [-4.414, 4.968, -17.141], [-7.074, 4.958, -17.132], [-7.096, 2.122, -17.133], [-4.4, 2.13, -17.123], [-1.739, 4.945, -17.115], [-3.071, 0.69, -15.636], [-5.738, 3.489, -15.633], [-5.742, 0.799, -15.634], [-0.414, 3.583, -15.625], [-0.409, 0.614, -15.63], [-3.07, 3.545, -15.623], [-1.747, 2.073, -14.357], [-4.402, 5.002, -14.352], [-7.073, 4.968, -14.304], [-7.101, 2.118, -14.284], [-4.42, 2.155, -14.182], [-1.728, 4.92, -14.152], [-5.996, 2.802, -12.138], [-0.026, 4.296, -12.12], [-3.987, 4.289, -12.058], [-2.019, 2.806, -12.052], [-6.028, 1.431, -10.071], [-8.012, 5.67, -10.062], [-1.995, 1.394, -10.037], [-4.025, 0.019, -10.037], [-6.02, 2.829, -8.044], [-2.002, 2.834, -8.039], [0.006, 4.262, -8.041], [-4.014, 4.259, -8.036], [-6.02, 1.419, -6.02], [-2.007, 1.419, -6.02], [-4.013, 0.0, -6.02], [0.0, 0.0, -6.02], [-4.013, 4.257, -4.013], [0.0, 4.257, -4.013], [-2.007, 2.838, -4.013], [-6.02, 2.838, -4.013], [-2.007, 1.419, -2.007], [-6.02, 1.419, -2.007], [0.0, 0.0, -2.007], [-4.013, 0.0, -2.007], [0.0, 4.257, 0.0], [-4.013, 4.257, 0.0], [-6.02, 2.838, 0.0], [-2.007, 2.838, 0.0], [-6.02, 1.419, 2.007], [-2.007, 1.419, 2.007], [-4.013, 0.0, 2.007], [0.0, 0.0, 2.007], [-4.013, 4.257, 4.013], [0.0, 4.257, 4.013], [-2.007, 2.838, 4.013], [-6.02, 2.838, 4.013], [-2.007, 1.419, 6.02], [-6.02, 1.419, 6.02], [0.0, 0.0, 6.02], [-4.013, 0.0, 6.02], [-2.011, 2.878, 7.971], [-0.003, 4.249, 8.028], [-4.009, 4.269, 8.049], [-6.016, 2.821, 8.085], [-1.998, 1.591, 10.013], [-0.11, 5.659, 10.057], [-6.054, 1.318, 10.084], [-3.927, 0.021, 10.083], [-0.47, 2.108, 11.938], [-3.394, 2.127, 11.993], [-0.523, 4.602, 12.283], [-3.389, 4.628, 12.286], [-5.938, 1.961, 12.474], [-1.936, 0.414, 13.97], [-7.294, 0.445, 14.042], [-4.607, 0.449, 14.059], [-7.286, 3.32, 14.148], [-1.932, 3.27, 14.171], [-4.611, 3.328, 14.176], [-0.601, 1.829, 15.448], [-3.27, 1.829, 15.455], [-5.958, 4.768, 15.481], [-0.64, 4.759, 15.511], [-3.229, 4.761, 15.514], [-5.956, 1.853, 15.53], [-1.936, 0.475, 16.964], [-7.292, 3.3, 16.968], [-7.292, 0.463, 16.963], [-4.61, 0.464, 16.97], [-1.938, 3.293, 16.974], [-4.612, 3.301, 16.976], [-3.282, 1.885, 18.399], [-0.593, 1.884, 18.399], [-5.952, 1.882, 18.391], [-3.27, 4.716, 18.395], [-0.606, 4.718, 18.395], [-5.952, 4.718, 18.389], [-1.938, 0.462, 19.837], [-7.289, 0.46, 19.833], [-4.612, 0.46, 19.837], [-1.936, 3.298, 19.831], [-7.287, 3.3, 19.833], [-4.615, 3.3, 19.834], [-3.277, 1.894, 21.278], [-0.598, 1.877, 21.274], [-5.951, 1.865, 21.276], [-3.275, 4.706, 21.276], [-0.6, 4.719, 21.272], [-5.952, 4.729, 21.276]]}, "structure_relaxed_in_r2scan": {"lattice_angstrom": [[0.0, 5.676, 0.0], [-8.027, 0.0, 0.0], [2.472, 1.191, 39.792]], "species": ["Pd", "Pd", "Pd", "Pd", "Pd", "Pd", "Be", "Be", "Be", "Be", "Be", "Be", "Pd", "Pd", "Pd", "Pd", "Pd", "Pd", "Ge", "Ge", "Ge", "Ge", "Ge", "Ge", "Ge", "Ge", "Ge", "Ge", "Ge", "Ge", "Ge", "Ge", "Ge", "Ge", "Ge", "Ge", "Ge", "Ge", "Ge", "Ge", "Ge", "Ge", "Ge", "Ge", "Ge", "Ge", "Ge", "Ge", "Ge", "Ge", "Ge", "Ge", "Ge", "Ge", "Ge", "Ge", "Ge", "Ge", "Ge", "Ge", "Ge", "Ge", "Ge", "Ge", "Ge", "Ge", "Pd", "Pd", "Ge", "Ge", "Ge", "Pd", "Pd", "Pd", "Pd", "Pd", "Pd", "Be", "Be", "Be", "Be", "Be", "Be", "Pd", "Pd", "Pd", "Pd", "Pd", "Pd", "Be", "Be", "Be", "Be", "Be", "Be", "Pd", "Pd", "Pd", "Pd", "Pd", "Pd", "Be", "Be", "Be", "Be", "Be", "Be"], "cartesian_positions_angstrom": [[-1.73, 2.103, -17.148], [-4.432, 4.96, -17.135], [-7.072, 4.948, -17.095], [-7.113, 2.117, -17.094], [-4.398, 2.128, -17.076], [-1.751, 4.94, -17.079], [-3.079, 0.67, -15.598], [-5.74, 3.427, -15.556], [-5.744, 0.849, -15.57], [-0.425, 3.63, -15.557], [-0.416, 0.558, -15.574], [-3.076, 3.554, -15.565], [-1.746, 2.054, -14.404], [-4.42, 5.008, -14.374], [-7.08, 4.97, -14.274], [-7.114, 2.104, -14.249], [-4.402, 2.14, -14.131], [-1.758, 4.923, -14.101], [-5.984, 2.817, -12.127], [-0.017, 4.262, -12.1], [-3.96, 4.28, -12.078], [-2.006, 2.788, -12.079], [-6.017, 1.434, -10.078], [-8.006, 5.667, -10.073], [-1.988, 1.4, -10.052], [-4.014, 0.01, -10.061], [-6.016, 2.83, -8.046], [-2.0, 2.834, -8.046], [0.01, 4.262, -8.045], [-4.012, 4.261, -8.047], [-6.02, 1.419, -6.02], [-2.007, 1.419, -6.02], [-4.013, 0.0, -6.02], [0.0, 0.0, -6.02], [-4.013, 4.257, -4.013], [0.0, 4.257, -4.013], [-2.007, 2.838, -4.013], [-6.02, 2.838, -4.013], [-2.007, 1.419, -2.007], [-6.02, 1.419, -2.007], [0.0, 0.0, -2.007], [-4.013, 0.0, -2.007], [0.0, 4.257, 0.0], [-4.013, 4.257, 0.0], [-6.02, 2.838, 0.0], [-2.007, 2.838, 0.0], [-6.02, 1.419, 2.007], [-2.007, 1.419, 2.007], [-4.013, 0.0, 2.007], [0.0, 0.0, 2.007], [-4.013, 4.257, 4.013], [0.0, 4.257, 4.013], [-2.007, 2.838, 4.013], [-6.02, 2.838, 4.013], [-2.007, 1.419, 6.02], [-6.02, 1.419, 6.02], [0.0, 0.0, 6.02], [-4.013, 0.0, 6.02], [-1.991, 2.865, 7.976], [0.017, 4.239, 8.018], [-3.997, 4.243, 8.02], [-6.003, 2.804, 8.085], [-1.967, 1.559, 10.01], [-0.071, 5.64, 10.038], [-5.983, 1.286, 10.073], [-3.876, -0.034, 10.038], [-0.517, 2.166, 11.97], [-3.405, 2.153, 11.97], [-0.483, 4.675, 12.325], [-3.452, 4.675, 12.316], [-5.978, 1.976, 12.462], [-1.958, 0.411, 13.981], [-7.312, 0.476, 14.068], [-4.626, 0.482, 14.077], [-7.308, 3.334, 14.18], [-1.951, 3.292, 14.152], [-4.625, 3.334, 14.167], [-0.629, 1.844, 15.442], [-3.273, 1.851, 15.448], [-5.96, 4.769, 15.484], [-0.65, 4.762, 15.507], [-3.256, 4.757, 15.502], [-5.963, 1.877, 15.545], [-1.951, 0.474, 16.953], [-7.302, 3.311, 16.985], [-7.304, 0.473, 16.951], [-4.616, 0.473, 16.969], [-1.944, 3.298, 16.95], [-4.62, 3.311, 16.975], [-3.291, 1.904, 18.386], [-0.605, 1.887, 18.381], [-5.956, 1.882, 18.379], [-3.278, 4.708, 18.382], [-0.613, 4.726, 18.383], [-5.96, 4.732, 18.377], [-1.947, 0.465, 19.819], [-7.295, 0.471, 19.812], [-4.607, 0.467, 19.833], [-1.943, 3.302, 19.812], [-7.297, 3.309, 19.826], [-4.631, 3.306, 19.831], [-3.284, 1.937, 21.315], [-0.61, 1.874, 21.303], [-5.952, 1.838, 21.307], [-3.28, 4.675, 21.305], [-0.607, 4.734, 21.297], [-5.96, 4.77, 21.299]]}}, {"contact_face": "(110)", "contact_strains_percent": [0.9, 0.9], "area_angstrom2": 68.3, "formula": "Be38Ge78Pd44", "electron_barrier_eV": 0.58, "hole_barrier_eV": 0.08, "interface_energy_J_per_m2": 0.98, "rough_electron_barriers_at_the_semiconductors_upper_and_lower_faces_from_the_field_in_its_middle_eV": [0.43, 0.72], "k_mesh": [4, 4, 1], "largest_force_eV_per_angstrom": 0.057, "relaxation_settled": true, "thickest_mixed_layer_angstrom": 0.3, "contact_atoms": 82, "contact_atoms_over_3.6_angstrom_from_the_semiconductors": 55, "structure_from_the_learned_potential": {"lattice_angstrom": [[4.013, 5.676, 0.0], [-8.027, 5.676, 0.0], [-1.586, -1.646, 39.972]], "species": ["Pd", "Pd", "Pd", "Be", "Be", "Be", "Pd", "Pd", "Pd", "Be", "Be", "Be", "Be", "Pd", "Be", "Pd", "Pd", "Pd", "Be", "Pd", "Pd", "Ge", "Ge", "Ge", "Ge", "Ge", "Ge", "Ge", "Ge", "Ge", "Ge", "Ge", "Ge", "Ge", "Ge", "Ge", "Ge", "Ge", "Ge", "Ge", "Ge", "Ge", "Ge", "Ge", "Ge", "Ge", "Ge", "Ge", "Ge", "Ge", "Ge", "Ge", "Ge", "Ge", "Ge", "Ge", "Ge", "Ge", "Ge", "Ge", "Ge", "Ge", "Ge", "Ge", "Ge", "Ge", "Ge", "Ge", "Ge", "Ge", "Ge", "Ge", "Ge", "Ge", "Ge", "Ge", "Ge", "Ge", "Ge", "Ge", "Ge", "Ge", "Ge", "Ge", "Ge", "Ge", "Ge", "Ge", "Ge", "Ge", "Ge", "Ge", "Ge", "Ge", "Ge", "Ge", "Ge", "Ge", "Pd", "Pd", "Ge", "Pd", "Be", "Pd", "Pd", "Pd", "Pd", "Be", "Be", "Pd", "Be", "Be", "Be", "Be", "Be", "Be", "Be", "Pd", "Pd", "Be", "Pd", "Pd", "Pd", "Pd", "Pd", "Be", "Pd", "Be", "Pd", "Be", "Pd", "Be", "Pd", "Be", "Pd", "Be", "Pd", "Be", "Pd", "Be", "Pd", "Be", "Pd", "Be", "Pd", "Be", "Pd", "Be", "Pd", "Be", "Pd", "Be", "Pd", "Be", "Pd", "Be", "Pd", "Be", "Pd", "Be"], "cartesian_positions_angstrom": [[1.69, 5.814, -15.914], [0.351, 1.157, -15.88], [-3.631, 3.92, -15.845], [1.03, 3.481, -15.835], [-0.369, 7.277, -15.826], [-5.613, 5.361, -15.816], [-0.976, 4.882, -15.821], [-2.344, 8.708, -15.804], [-4.996, 7.763, -15.774], [-2.98, 6.318, -15.772], [-1.625, 2.523, -15.778], [-4.353, 10.122, -15.755], [-0.938, 9.185, -13.958], [1.062, 7.566, -13.904], [3.052, 6.322, -13.909], [-1.616, 6.761, -13.867], [-7.02, 5.068, -13.875], [-4.337, 5.856, -13.856], [-2.355, 4.401, -13.86], [2.261, 4.087, -13.78], [-0.292, 2.95, -13.775], [-6.185, 7.38, -12.869], [0.207, 5.313, -12.795], [-2.083, 8.408, -12.04], [-3.968, 4.321, -11.888], [-4.168, 9.764, -11.903], [-1.898, 2.91, -11.865], [-6.047, 7.136, -10.259], [0.025, 5.634, -10.228], [-1.959, 7.059, -9.984], [-4.002, 11.321, -9.999], [2.024, 7.064, -9.955], [-4.044, 5.758, -9.932], [-6.038, 8.476, -8.118], [0.021, 4.285, -8.105], [-2.002, 8.514, -8.01], [-1.991, 2.862, -8.003], [-4.028, 9.91, -8.008], [-4.018, 4.258, -8.002], [-2.007, 7.095, -6.02], [-6.02, 7.095, -6.02], [2.007, 7.095, -6.02], [-4.013, 5.676, -6.02], [-8.027, 5.676, -6.02], [0.0, 5.676, -6.02], [-4.013, 4.257, -4.013], [-4.013, 9.932, -4.013], [0.0, 4.257, -4.013], [-2.007, 8.514, -4.013], [-6.02, 8.514, -4.013], [-2.007, 2.838, -4.013], [-2.007, 7.095, -2.007], [-6.02, 7.095, -2.007], [2.007, 7.095, -2.007], [-4.013, 5.676, -2.007], [-8.027, 5.676, -2.007], [0.0, 5.676, -2.007], [-4.013, 4.257, 0.0], [-4.013, 9.932, 0.0], [0.0, 4.257, 0.0], [-2.007, 8.514, 0.0], [-6.02, 8.514, 0.0], [-2.007, 2.838, 0.0], [-2.007, 7.095, 2.007], [-6.02, 7.095, 2.007], [2.007, 7.095, 2.007], [-4.013, 5.676, 2.007], [-8.027, 5.676, 2.007], [0.0, 5.676, 2.007], [-4.013, 4.257, 4.013], [-4.013, 9.932, 4.013], [0.0, 4.257, 4.013], [-2.007, 8.514, 4.013], [-6.02, 8.514, 4.013], [-2.007, 2.838, 4.013], [-2.007, 7.095, 6.02], [-6.02, 7.095, 6.02], [2.007, 7.095, 6.02], [-4.013, 5.676, 6.02], [-8.027, 5.676, 6.02], [0.0, 5.676, 6.02], [-4.015, 4.207, 8.0], [1.991, 2.878, 8.002], [-4.012, 9.94, 8.03], [-0.016, 4.291, 8.049], [-1.986, 2.817, 8.055], [-2.031, 8.492, 8.076], [-6.032, 7.099, 9.983], [-4.042, 5.631, 9.993], [-0.017, 5.749, 10.04], [-4.023, 11.339, 10.061], [-1.99, 1.456, 10.122], [-2.056, 7.12, 10.153], [1.888, 2.972, 12.047], [-3.881, 9.814, 12.063], [-3.988, 4.337, 12.113], [-0.055, 4.527, 12.171], [-1.946, 2.851, 12.209], [-3.594, 7.288, 12.341], [-6.377, 6.118, 12.432], [-1.19, 7.884, 12.563], [-0.508, 6.061, 14.148], [-3.9, 11.329, 14.254], [-1.902, 9.806, 14.257], [-1.844, 1.374, 14.247], [-3.261, 5.186, 14.318], [0.812, 2.309, 14.333], [-5.182, 6.572, 14.347], [1.45, 4.712, 14.335], [-4.599, 8.964, 14.348], [-1.201, 3.739, 14.381], [-2.619, 7.426, 14.472], [0.796, 6.57, 16.176], [-1.86, 5.634, 16.196], [-4.595, 4.66, 16.214], [-0.591, 1.847, 16.207], [-3.196, 9.39, 16.232], [-1.19, 7.963, 16.249], [2.789, 5.174, 16.257], [-5.928, 8.46, 16.265], [0.109, 4.216, 16.271], [-6.577, 6.059, 16.294], [-2.582, 3.281, 16.275], [-3.926, 7.049, 16.345], [0.772, 2.314, 18.228], [1.466, 4.678, 18.242], [-3.239, 5.161, 18.247], [-2.527, 7.521, 18.236], [2.114, 7.04, 18.222], [-1.251, 3.728, 18.21], [-4.571, 8.954, 18.245], [-3.906, 11.296, 18.247], [-1.886, 9.862, 18.24], [-5.265, 6.565, 18.271], [-0.551, 6.09, 18.226], [0.108, 8.457, 18.236], [-6.577, 6.086, 20.211], [-5.907, 8.462, 20.199], [-2.567, 3.257, 20.193], [-1.898, 5.622, 20.198], [2.787, 5.157, 20.22], [-0.56, 1.837, 20.194], [-3.908, 7.05, 20.221], [-3.234, 9.405, 20.22], [-1.228, 7.984, 20.219], [-4.57, 4.676, 20.201], [0.11, 4.202, 20.199], [0.776, 6.566, 20.198], [-1.886, 9.872, 22.194], [-5.271, 6.56, 22.228], [2.116, 7.055, 22.161], [-1.246, 3.726, 22.158], [-4.576, 8.941, 22.19], [-3.86, 11.306, 22.216], [-3.247, 5.147, 22.182], [-2.598, 7.503, 22.21], [-0.566, 6.092, 22.164], [0.146, 8.462, 22.19], [0.79, 2.296, 22.158], [1.443, 4.68, 22.189]]}, "structure_relaxed_in_r2scan": {"lattice_angstrom": [[4.013, 5.676, 0.0], [-8.027, 5.676, 0.0], [-1.58, -1.617, 39.938]], "species": ["Pd", "Pd", "Pd", "Be", "Be", "Be", "Pd", "Pd", "Pd", "Be", "Be", "Be", "Be", "Pd", "Be", "Pd", "Pd", "Pd", "Be", "Pd", "Pd", "Ge", "Ge", "Ge", "Ge", "Ge", "Ge", "Ge", "Ge", "Ge", "Ge", "Ge", "Ge", "Ge", "Ge", "Ge", "Ge", "Ge", "Ge", "Ge", "Ge", "Ge", "Ge", "Ge", "Ge", "Ge", "Ge", "Ge", "Ge", "Ge", "Ge", "Ge", "Ge", "Ge", "Ge", "Ge", "Ge", "Ge", "Ge", "Ge", "Ge", "Ge", "Ge", "Ge", "Ge", "Ge", "Ge", "Ge", "Ge", "Ge", "Ge", "Ge", "Ge", "Ge", "Ge", "Ge", "Ge", "Ge", "Ge", "Ge", "Ge", "Ge", "Ge", "Ge", "Ge", "Ge", "Ge", "Ge", "Ge", "Ge", "Ge", "Ge", "Ge", "Ge", "Ge", "Ge", "Ge", "Ge", "Pd", "Pd", "Ge", "Pd", "Be", "Pd", "Pd", "Pd", "Pd", "Be", "Be", "Pd", "Be", "Be", "Be", "Be", "Be", "Be", "Be", "Pd", "Pd", "Be", "Pd", "Pd", "Pd", "Pd", "Pd", "Be", "Pd", "Be", "Pd", "Be", "Pd", "Be", "Pd", "Be", "Pd", "Be", "Pd", "Be", "Pd", "Be", "Pd", "Be", "Pd", "Be", "Pd", "Be", "Pd", "Be", "Pd", "Be", "Pd", "Be", "Pd", "Be", "Pd", "Be", "Pd", "Be", "Pd", "Be"], "cartesian_positions_angstrom": [[1.692, 5.801, -15.918], [0.355, 1.135, -15.869], [-3.629, 3.916, -15.825], [1.022, 3.47, -15.803], [-0.359, 7.275, -15.804], [-5.614, 5.348, -15.806], [-0.981, 4.876, -15.821], [-2.339, 8.695, -15.778], [-4.998, 7.752, -15.784], [-2.979, 6.324, -15.769], [-1.615, 2.507, -15.738], [-4.356, 10.112, -15.729], [-0.899, 9.158, -13.917], [1.076, 7.546, -13.897], [3.064, 6.31, -13.902], [-1.608, 6.732, -13.873], [-6.999, 5.048, -13.86], [-4.331, 5.869, -13.878], [-2.381, 4.384, -13.813], [2.274, 4.067, -13.81], [-0.29, 2.965, -13.778], [-6.204, 7.388, -12.862], [0.229, 5.299, -12.765], [-2.112, 8.396, -12.046], [-3.966, 4.354, -11.874], [-4.203, 9.747, -11.885], [-1.904, 2.915, -11.867], [-6.058, 7.152, -10.238], [0.042, 5.632, -10.202], [-1.952, 7.064, -9.977], [-4.015, 11.319, -9.989], [2.03, 7.082, -9.934], [-4.052, 5.775, -9.918], [-6.046, 8.482, -8.096], [0.021, 4.286, -8.084], [-2.004, 8.52, -8.007], [-1.994, 2.876, -7.992], [-4.032, 9.906, -7.999], [-4.02, 4.262, -7.996], [-2.007, 7.095, -6.02], [-6.02, 7.095, -6.02], [2.007, 7.095, -6.02], [-4.013, 5.676, -6.02], [-8.027, 5.676, -6.02], [0.0, 5.676, -6.02], [-4.013, 4.257, -4.013], [-4.013, 9.932, -4.013], [0.0, 4.257, -4.013], [-2.007, 8.514, -4.013], [-6.02, 8.514, -4.013], [-2.007, 2.838, -4.013], [-2.007, 7.095, -2.007], [-6.02, 7.095, -2.007], [2.007, 7.095, -2.007], [-4.013, 5.676, -2.007], [-8.027, 5.676, -2.007], [0.0, 5.676, -2.007], [-4.013, 4.257, 0.0], [-4.013, 9.932, 0.0], [0.0, 4.257, 0.0], [-2.007, 8.514, 0.0], [-6.02, 8.514, 0.0], [-2.007, 2.838, 0.0], [-2.007, 7.095, 2.007], [-6.02, 7.095, 2.007], [2.007, 7.095, 2.007], [-4.013, 5.676, 2.007], [-8.027, 5.676, 2.007], [0.0, 5.676, 2.007], [-4.013, 4.257, 4.013], [-4.013, 9.932, 4.013], [0.0, 4.257, 4.013], [-2.007, 8.514, 4.013], [-6.02, 8.514, 4.013], [-2.007, 2.838, 4.013], [-2.007, 7.095, 6.02], [-6.02, 7.095, 6.02], [2.007, 7.095, 6.02], [-4.013, 5.676, 6.02], [-8.027, 5.676, 6.02], [0.0, 5.676, 6.02], [-4.035, 4.197, 7.98], [1.971, 2.865, 8.008], [-4.026, 9.909, 8.0], [-0.029, 4.293, 8.046], [-2.0, 2.825, 8.036], [-2.045, 8.483, 8.066], [-6.05, 7.065, 9.971], [-4.058, 5.581, 9.994], [-0.043, 5.753, 10.042], [-4.052, 11.334, 9.986], [-2.007, 1.454, 10.089], [-2.106, 7.108, 10.135], [1.891, 2.974, 12.02], [-3.934, 9.879, 12.042], [-3.914, 4.328, 12.138], [-0.074, 4.511, 12.154], [-1.917, 2.776, 12.189], [-3.513, 7.386, 12.332], [-6.326, 6.131, 12.464], [-1.11, 7.879, 12.589], [-0.491, 6.044, 14.168], [-3.868, 11.346, 14.254], [-1.877, 9.796, 14.272], [-1.83, 1.365, 14.272], [-3.274, 5.24, 14.336], [0.815, 2.322, 14.35], [-5.19, 6.62, 14.367], [1.448, 4.697, 14.332], [-4.581, 8.989, 14.328], [-1.229, 3.749, 14.365], [-2.609, 7.455, 14.48], [0.81, 6.571, 16.183], [-1.867, 5.632, 16.186], [-4.59, 4.678, 16.207], [-0.572, 1.847, 16.213], [-3.185, 9.387, 16.226], [-1.165, 7.954, 16.239], [2.8, 5.17, 16.264], [-5.905, 8.456, 16.243], [0.113, 4.222, 16.274], [-6.57, 6.05, 16.295], [-2.563, 3.284, 16.274], [-3.921, 7.074, 16.352], [0.779, 2.316, 18.218], [1.47, 4.68, 18.238], [-3.232, 5.166, 18.238], [-2.509, 7.528, 18.225], [2.117, 7.042, 18.215], [-1.251, 3.732, 18.217], [-4.57, 8.962, 18.252], [-3.897, 11.299, 18.24], [-1.878, 9.852, 18.237], [-5.262, 6.569, 18.26], [-0.548, 6.094, 18.22], [0.111, 8.46, 18.232], [-6.566, 6.087, 20.195], [-5.907, 8.464, 20.195], [-2.566, 3.265, 20.187], [-1.888, 5.628, 20.194], [2.792, 5.168, 20.21], [-0.556, 1.84, 20.19], [-3.898, 7.061, 20.203], [-3.229, 9.415, 20.215], [-1.224, 7.982, 20.217], [-4.565, 4.682, 20.197], [0.113, 4.204, 20.188], [0.784, 6.574, 20.185], [-1.881, 9.878, 22.18], [-5.252, 6.567, 22.216], [2.116, 7.062, 22.152], [-1.246, 3.731, 22.143], [-4.576, 8.946, 22.175], [-3.852, 11.312, 22.19], [-3.238, 5.171, 22.166], [-2.594, 7.517, 22.206], [-0.552, 6.104, 22.156], [0.144, 8.478, 22.178], [0.795, 2.299, 22.139], [1.45, 4.686, 22.161]]}}], "notes_on_the_results": {"notes": ["at hole barriers under 0.02 eV the Fermi level is inside r²SCAN's own valence band, whose holes may hold the barrier up", "the search could add or remove atoms at the chemical potentials given, as if from a reservoir, and the interface energy includes what that gained; had the two crystals been their only source, with pure elements left over, the same cells would give 1.39 J/m², or less if those elements reacted in turn"]}, "run_times": ["structure search with the learned potential PET-MAD, 4 runs (103 to 212 atoms): 530 to 1,029 s each on 16 vCPUs (AMD EPYC).", "r²SCAN relaxation in our DFT code (212 atoms): 143 s on 60 vCPUs (AMD EPYC).", "r²SCAN single point in our DFT code (212 atoms): 556 s on 60 vCPUs (Intel Xeon).", "r²SCAN relaxation in our DFT code, 3 runs (103 to 160 atoms): 86 to 143 s each on 16 vCPUs (AMD EPYC, Intel Xeon).", "r²SCAN single point in our DFT code, 3 runs (103 to 160 atoms): 113 to 385 s each on 16 vCPUs (AMD EPYC, Intel Xeon)."]}